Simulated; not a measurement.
{"formula": "MgTi2O2(PO4)2", "space_group": "P2_1/c", "property": "point defect", "of": {"defect": "interstitial H"}, "method": {"name": "HSE06 supercell at one k-point, with the atoms held where r²SCAN left them after a search in PBEsol, and corrected for its size", "program": "VASP 6.6.1, with our DFT code for the band gap and the permittivities, and pydefect 0.10.1 for the correction", "known_error": "This sort of defect wasn't checked systematically, but donors' levels deeper than 0.1 eV were 0.3 eV from measured ones on average, and anion vacancies' 0.5 eV."}, "notes": ["Charges from +1 to −1 were calculated, in a supercell of 90 atoms whose images lie 10.4 Å apart. There, at one mean-value k-point, away from Γ, VASP relaxed eleven defect structures with PBEsol, and then, with r²SCAN, the best at each charge that the defect held. A relaxation stops, often at its first step in the second functional, once it is predicted to gain under 4 meV more in the first or 8 meV in the second, and that gain is counted. One that runs out of steps may have up to 50 meV left. The size correction (after Kumagai and Oba) uses a static permittivity of 8.9 to 14.2 by axis.", "Only its likeliest places were calculated, so a lower one may have been missed. Only the nearest neighbours are listed, so longer bonds may be left out.", "In such a compound of Ti, HSE06's gap may be too wide as well as too narrow, and the levels' depths err with it.", "The remaining notes are on the crystal's structure and ground state.", "In a wide-gap oxide of Ti, V, Nb, Ta, Mo or W, the gap in r²SCAN is typically 0 to 15% below the measured edge of absorption, by our tests."], "caution": "Some of these results are doubtful; see the notes after them.", "values": {"host_band_gap_eV": 5.07, "stable_charges": [1, 0], "transition_levels": [{"charges": "+1/0", "above_valence_band_eV": 3.74, "below_conduction_band_eV": 1.32}]}, "structure": {"cell": {"a": 7.36, "b": 7.404, "c": 7.323, "beta": 119.47}, "sites": [["Mg", "2a", 0, 0, 0], ["Ti", "4e", 0.2665, 0.2225, 0.793], ["P", "4e", 0.2444, 0.6216, 0.9947], ["O", "4e", 0.0593, 0.7481, 0.4134], ["O", "4e", 0.2139, 0.0034, 0.3136], ["O", "4e", 0.2313, 0.1607, 1.0015], ["O", "4e", 0.2592, 0.5083, 0.1768], ["O", "4e", 0.443, 0.7336, 0.0716]], "relaxed_in": "r²SCAN", "starting_structure": "a calculated one from the Materials Project"}, "ground_state": {"method": "r²SCAN", "program": "our DFT code", "energy_above_hull_meV_per_atom": 0, "magnetic_order": "none"}, "notes_on_the_results": {"notes": ["VASP then ran HSE06 on three of the defect's structures and on the perfect cell, with the atoms held. Those are the states that were stable in r²SCAN or might become so, and the hybrid hasn't tested any other charge. The valence-band top is the perfect cell's highest level, moved by r²SCAN's step from its k-point to the true top, and the gap of 5.1 eV is HSE06's by our DFT code.", "As the Fermi level rises through the gap, the defect's charge goes from +1 to 0. (+1/0) lies 3.74 eV above the valence-band top and 1.32 eV below the conduction-band bottom. No negative state was found to be stable in the gap.", "Counting from the valence-band top, the study from r²SCAN's energies, in the same gap, has (+1/0) at 3.95 eV. Not all of that study's levels are settled.", "At a charge of +1, it has 1 O at 0.99 Å. At a charge of 0, with one unpaired electron and 80% of the atoms' spin on one Ti, it has 1 O at 0.98 Å.", "At a charge of 0, HSE06 leaves a force of 1.7 eV/Å, net of any in the perfect cell, on an atom, so that state might gain up to some tenths of an eV by relaxing."]}, "run_times": {"this_property": ["Our DFT code, r²SCAN single point (30 atoms, 36 k-points): 15 s on 4 vCPUs (AMD EPYC).", "Our DFT code, HSE06 single point with band energies (30 atoms, 20 k-points, bands at 3 k-points): 1.8 min on 16 vCPUs (AMD EPYC).", "Our DFT code, r²SCAN single point with band energies (30 atoms, 64 k-points, bands at 4 k-points): 7 s on 16 vCPUs (AMD EPYC).", "Our DFT code, r²SCAN DFPT Γ-point phonons, permittivity and Born charges with their ground state (30 atoms, 36 k-points, further k-points of its own for the field's response): 82 s on 16 vCPUs (AMD EPYC).", "pydefect, finite-size charge corrections, 13 runs: 2 to 3 s each on 4 vCPUs (AMD EPYC), summing to 29 s.", "Its runs, timed or not, include those on the perfect crystal, and the semilocal search for the defect's structures."]}}